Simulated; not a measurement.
{"formula": "Sc2Se3", "space_group": "P2_1/m", "property": "electric field gradients and quadrupole couplings", "method": {"name": "r²SCAN+rVV10", "program": "dft", "known_error": "In our tests on 74 crystals, 83 quadrupole couplings of various elements lay typically 10% from the measured ones, and within 25% four times in five, though small ones can be far off."}, "notes": ["The gradients are for atoms at rest. Vzz is the tensor's principal value of largest size. A coupling is the size of eQVzz/h, for the isotope's tabulated quadrupole moment Q (Stone, IAEA, INDC(NDS)-0833, 2021). A site's number counts its element's sites in the structure's order.", "The remaining notes are on the crystal's structure and ground state.", "The gap in r²SCAN+rVV10 is typically 20 to 30% too narrow, by our tests."], "caution": "Some of these results are doubtful; see the notes after them.", "structure": {"cell": {"a": 6.682, "b": 3.848, "c": 9.649, "beta": 101.9}, "sites": [["Sc", "2e", 0.1386, 0.25, 0.1449], ["Sc", "2e", 0.2685, 0.25, 0.519], ["Se", "2e", 0.5189, 0.25, 0.3305], ["Se", "2e", 0.7583, 0.25, 0.0065], ["Se", "2e", 0.9535, 0.25, 0.6562]], "relaxed_in": "r²SCAN+rVV10", "starting_structure": "a calculated one from the Alexandria database"}, "values": {"sites": {"Sc1": {"Vzz_1e21_V_per_m2": 0.76, "asymmetry": 0.58, "Vzz_axis": "at 48° to its shortest bond (to Se)", "isotope": "45Sc", "quadrupole_coupling_size_MHz": 4.04, "highest_NQR_line_MHz": 0.836}, "Sc2": {"Vzz_1e21_V_per_m2": -0.33, "asymmetry": 0.92, "Vzz_axis": "at 75° to its shortest bond (to Se)", "isotope": "45Sc", "quadrupole_coupling_size_MHz": 1.77, "highest_NQR_line_MHz": 0.344}, "Se1": {"Vzz_1e21_V_per_m2": -3.54, "asymmetry": 0.65}, "Se2": {"Vzz_1e21_V_per_m2": -1.72, "asymmetry": 0.92}, "Se3": {"Vzz_1e21_V_per_m2": -4.69, "asymmetry": 0.72}}}, "ground_state": {"method": "r²SCAN+rVV10", "program": "dft", "energy_above_hull_meV_per_atom": 40, "magnetic_order": "none"}, "notes_on_the_results": {"notes": ["Where the asymmetry is near 1, Vzz's sign and axis say little.", "The remaining notes are on the crystal's structure and ground state.", "The crystal lies 40 meV per atom above another structure of this formula, one from the Materials Project in space group Fddd."]}, "run_times": {"this_property": ["r²SCAN+rVV10 single point with electric field gradients (10 atoms, 150 k-points): 22 s on 4 vCPUs (AMD EPYC)."]}}